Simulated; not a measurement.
{"formula": "NiIrPt2", "space_group": "Cmmm", "property": "orbital make-up of the electronic states", "method": {"name": "r²SCAN, with Löwdin's projections of the states", "program": "our DFT code", "known_error": "In our tests on 61 crystals, our DFT code and VASP agreed within 0.05 eV on a centre and 1 point on a share nine times in ten, but another choice of orbitals often changes a share by 10 to 60% of itself, and typically moves a centre by 0.1 eV, or by 0.3 for an early metal's d and 0.7 for a metal's p."}, "notes": ["Our DFT code projects the states on free atoms' orbitals, made orthogonal by Löwdin's method, and our own script averages over energy, so counts and shares are approximate.", "A shell's centre is the mean energy of the middle 80% of its filled states, over all its element's atoms, and its marks are the means around their 10% and 90% points. Its count includes its share of the bonds, so a formally empty shell has one too.", "Energies are from the Fermi level, and states are counted down to −12 eV. A shell may have gaps between its marks, so its centre is a mean and needn't be a level. Weight in a distant band can pull a mark far out, and the centre too.", "Densities of states are of both spins, and are converged to about 5%, except beside narrow peaks and in dips. Those at the Fermi level are averaged over about 0.1 eV, so beside a steep edge they take in its tail.", "The rest of the states lies in shells that aren't named, such as most elements' outer s, or in no orbital, as between the atoms. Most metals' empty p shells aren't projected on, so their neighbours' counts and shares take in part of that weight.", "These states are calculated without spin–orbit coupling, which would split Ir 5d and Pt 5d.", "The remaining notes are on the crystal's structure and ground state.", "r²SCAN can give a metal moments that are too large, or that the real one lacks, and can choose the wrong order."], "structure": {"cell": {"a": 5.4, "b": 7.689, "c": 2.714}, "sites": [["Ni", "2a", 0, 0, 0], ["Ir", "2b", 0.5, 0, 0], ["Pt", "4f", 0.25, 0.25, 0.5]], "relaxed_in": "r²SCAN", "starting_structure": "a calculated one from the Alexandria database"}, "values": {"filled_shells": {"Ni 3d": {"electrons_per_atom": 8.7, "centre_eV": -2.17, "lower_mark_eV": -4.3, "upper_mark_eV": -0.6}, "Ir 5d": {"electrons_per_atom": 7.9, "centre_eV": -3.4, "lower_mark_eV": -6.5, "upper_mark_eV": -0.7}, "Pt 5d": {"electrons_per_atom": 8.9, "centre_eV": -3.92, "lower_mark_eV": -6.5, "upper_mark_eV": -1.1}}, "states_at_the_fermi_level_per_eV_per_atom": 0.75, "mean_states_per_eV_per_atom_in_ranges_from_the_fermi_level": {"−1.5 to 0 eV": 1.3, "−0.3 to 0 eV": 0.93, "0 to 0.3 eV": 0.78, "0 to 1.5 eV": 0.7}, "shares_at_the_fermi_level_percent": {"Pt 5d": 38, "Ir 5d": 33, "Ni 3d": 22, "the rest": 8}, "states_at_the_fermi_level_per_eV_per_atom_of_its_element": {"Ni 3d": 0.64, "Ir 5d": 1.0, "Pt 5d": 0.56}}, "ground_state": {"method": "r²SCAN", "program": "our DFT code", "energy_above_hull_meV_per_atom": 46, "magnetic_order": "ferromagnetic"}, "notes_on_the_results": {"notes": ["Within 1.5 eV of the Fermi level the density of states, per eV and atom and averaged over about 0.1 eV, is highest (1.66) at −0.95 eV. Within 1.5 eV of the Fermi level it is lowest (0.31) at the upper end of that range."]}, "run_times": {"this_property": ["Our DFT code, r²SCAN single point with density of states (4 atoms, 832 k-points, 5,400-point k-mesh for the density of states, spin-polarised): 38 s on 16 vCPUs (Intel Xeon)."]}}